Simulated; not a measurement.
{"formula": "Zr3Cu3Zn8", "space_group": "Immm", "property": "relaxed structure and formation energy", "method": {"name": "r²SCAN", "program": "dft", "known_error": "On alloys and other crystals with few anions or none in our tests, it missed measured formation enthalpies by 0.05 eV per atom and volumes by 1.5% on average. Its competing phases and elements may have used any of our builds. Put on one zero, their energies agreed within 0.13 meV per atom in nine of ten, but about one magnetic run in fifty ended in another state."}, "notes": ["A learned potential took the relaxation's first steps, and DFT finished it. No distortion of lower symmetry was looked for, except any that an order of spins or orbitals brings, so the crystal may be unstable against one.", "The hull is built from a list of measured and predicted phases of these elements, in the same method. Most of those were relaxed by a learned potential and then loosely by DFT, which in a few left the potential's cell as it was.", "In our tests the cohesive energies of 22 transition metals missed by 0.4 eV per atom on average, and a compound carries its elements' errors in proportion.", "The states at the Fermi level are averaged over about 0.1 eV.", "A label such as Zr1 counts that element's sites, in the structure's order.", "The formation energy is relative to ω-Zr (lower in r²SCAN than its usual form), fcc Cu and hcp Zn.", "Our list of phases has no other structure of this formula, so none was compared."], "values": {"formation_energy_eV_per_atom": -0.244, "energy_above_hull_meV_per_atom": 43, "cohesive_energy_eV_per_atom": 3.14, "band_gap_eV": 0.0, "states_at_fermi_level_per_eV_per_atom": 0.45, "unenhanced_sommerfeld_coefficient_mJ_per_K2_per_mol_of_atoms": 1.07, "density_g_per_cm3": 7.68, "volume_Å3_per_atom": 15.24, "magnetic_order": "none", "dimensions_of_bonding": 3, "is_polar": false, "nearest_neighbours_Å": {"Zn–Zn": 2.4, "Cu–Zn": 2.43, "Zr–Cu": 2.86, "Zr–Zn": 2.91}, "neighbours": {"Zr1": "12 Zn (4 at 2.94 and 8 at 3.00 Å) and 2 Zr at 3.45 Å", "Zr2": "4 Cu (2 at 2.86 and 2 at 3.27 Å), 12 Zn at 2.91 to 3.16 Å and 1 Zr at 3.45 Å", "Cu1": "4 Zn at 2.43 Å, 4 Cu at 2.50 Å and 4 Zr at 3.27 Å", "Cu2": "6 Zn (2 at 2.47 and 4 at 2.68 Å), 3 Cu (2 at 2.50 and 1 at 2.74 Å) and 2 Zr at 2.86 Å", "Zn1": "3 Cu (1 at 2.43 and 2 at 2.68 Å), 3 Zn (2 at 2.45 and 1 at 2.63 Å) and 4 Zr (2 at 2.91, 1 at 2.94 and 1 at 3.07 Å)", "Zn2": "4 Zn (1 at 2.40, 2 at 2.45 and 1 at 2.63 Å), 1 Cu at 2.47 Å and 5 Zr (2 at 2.93, 2 at 3.00 and 1 at 3.16 Å)"}, "lowest_mixture_of_other_formulas": [{"formula": "Zr6Cu7Zn16", "space_group": "Fm-3m", "share_of_atoms": 0.888, "formation_energy_eV_per_atom": -0.281, "structure_is_from": "the Materials Project"}, {"formula": "ZrZn3", "space_group": "P6_3/mmc", "share_of_atoms": 0.082, "formation_energy_eV_per_atom": -0.322, "structure_is_from": "the Materials Project"}, {"formula": "ZrZn2", "space_group": "Fd-3m", "share_of_atoms": 0.031, "formation_energy_eV_per_atom": -0.374, "structure_is_from": "the Materials Project"}], "energy_above_that_mixture_meV_per_atom": 43}, "structure": {"cell": {"a": 4.187, "b": 8.549, "c": 11.924}, "sites": [["Zr", "2a", 0, 0, 0], ["Zr", "4i", 0, 0, 0.2896], ["Cu", "2d", 0.5, 0, 0.5], ["Cu", "4h", 0, 0.1602, 0.5], ["Zn", "8l", 0, 0.2872, 0.1356], ["Zn", "8l", 0, 0.3597, 0.3503]], "relaxed_in": "r²SCAN", "before_relaxation": {"source": "a calculated one from the Alexandria database", "space_group": "Immm", "cell": {"a": 4.253, "b": 8.642, "c": 12.016}, "sites": [["Zr", "2a", 0, 0, 0], ["Zr", "4i", 0, 0, 0.2885], ["Cu", "2d", 0.5, 0, 0.5], ["Cu", "4h", 0, 0.1572, 0.5], ["Zn", "8l", 0, 0.2875, 0.1372], ["Zn", "8l", 0, 0.3604, 0.3524]]}}, "notes_on_the_results": {"notes": ["No lower state came from starting with parallel or opposed spins."]}, "run_times": {"relaxation_and_ground_state": ["The learned potential PET-MAD, first guess at the structure, which DFT may not use (14 atoms): 9 s on 4 vCPUs (Intel Xeon).", "r²SCAN single point, 8 runs (14 atoms): from 11 s (144 k-points, light settings) to 31 s (144 k-points, spin-polarised, light settings) on 4 vCPUs, summing to 2.8 min.", "r²SCAN single point, 4 runs: from 9 s (14 atoms, 432 k-points) to 33 s (28 atoms, 72 k-points, spin-polarised, light settings) on 16 vCPUs, summing to 70 s.", "r²SCAN relaxation (14 atoms, 288 k-points, 7 steps): 24 s on 16 vCPUs (Intel Xeon).", "r²SCAN single point with band energies (14 atoms, 288 k-points, bands at 193 k-points): 37 s on 16 vCPUs (Intel Xeon).", "Together these used 47 vCPU-minutes."]}}